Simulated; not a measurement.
{"formula": "Ca2AuAs2", "space_group": "C2/m", "property": "relaxed structure and formation energy", "method": {"name": "r²SCAN", "program": "dft", "known_error": "On compounds other than oxides and halides in our tests, it missed measured formation enthalpies by 0.06 eV per atom and volumes by 1.6% on average. Its competing phases and elements may have used any of our builds. Put on one zero, their energies agreed within 0.13 meV per atom in nine of ten, but about one magnetic run in fifty ended in another state."}, "notes": ["A learned potential took the relaxation's first steps, and DFT finished it. No distortion of lower symmetry was looked for, except any that an order of spins or orbitals brings, so the crystal may be unstable against one.", "The values with spin–orbit coupling rest on a further run, with no atom moved. All the others leave it out.", "The hull is built from a list of measured and predicted phases of these elements, in the same method. Most of those were relaxed by a learned potential and then loosely by DFT, which in a few left the potential's cell as it was.", "In our tests the cohesive energies of 22 transition metals missed by 0.4 eV per atom on average, and a compound carries its elements' errors in proportion.", "The states at the Fermi level are averaged over about 0.1 eV.", "A label such as Ca1 counts that element's sites, in the structure's order.", "The formation energy is relative to fcc Ca, fcc Au and black As (not its usual form).", "Our list of phases has no other structure of this formula, so none was compared."], "values": {"formation_energy_eV_per_atom": -1.015, "energy_above_hull_meV_per_atom": 96, "cohesive_energy_eV_per_atom": 3.68, "band_gap_eV": 0.0, "states_at_fermi_level_per_eV_per_atom": 0.05, "unenhanced_sommerfeld_coefficient_mJ_per_K2_per_mol_of_atoms": 0.11, "density_g_per_cm3": 5.99, "volume_Å3_per_atom": 23.66, "magnetic_order": "none", "formation_energy_with_spin_orbit_eV_per_atom": -1.022, "band_gap_with_spin_orbit_eV": 0.0, "states_at_fermi_level_with_spin_orbit_per_eV_per_atom": 0.05, "dimensions_of_bonding": 3, "is_polar": false, "nearest_neighbours_Å": {"As–As": 2.47, "Au–As": 2.52, "Ca–As": 2.93}, "neighbours": {"Ca1": "6 As at 2.93 to 3.49 Å, 2 Au at 3.15 Å and 1 Ca at 3.31 Å [CaAs₆ trigonal prism]", "Ca2": "7 As at 3.03 to 3.46 Å and 4 Au (1 at 3.20, 2 at 3.26 and 1 at 3.38 Å)", "Au": "3 As (2 at 2.52 and 1 at 2.56 Å) and 5 Ca (2 at 3.15, 1 at 3.20 and 2 at 3.26 Å) [AuAs₃ trigonal plane]", "As1": "1 As at 2.47 Å, 2 Au at 2.52 Å and 6 Ca at 3.14 to 3.46 Å", "As2": "1 Au at 2.56 Å and 7 Ca (5 at 2.93 to 3.09 and 2 at 3.49 Å)"}, "lowest_mixture_of_other_formulas": [{"formula": "CaAuAs", "space_group": "P6_3/mmc", "share_of_atoms": 0.6, "formation_energy_eV_per_atom": -0.992, "structure_is_from": "the Materials Project"}, {"formula": "CaAs", "space_group": "P-62m", "share_of_atoms": 0.4, "formation_energy_eV_per_atom": -1.288, "structure_is_from": "the Materials Project"}], "energy_above_that_mixture_meV_per_atom": 96}, "structure": {"cell": {"a": 11.257, "b": 4.309, "c": 10.664, "beta": 113.82}, "sites": [["Ca", "4i", 0.0841, 0, 0.4038], ["Ca", "4i", 0.304, 0, 0.8409], ["Au", "4i", 0.4231, 0, 0.1867], ["As", "4i", 0.0654, 0, 0.931], ["As", "4i", 0.3293, 0, 0.3693]], "relaxed_in": "r²SCAN", "before_relaxation": {"source": "a calculated one from the Alexandria database", "space_group": "C2/m", "cell": {"a": 11.334, "b": 4.333, "c": 10.8, "beta": 114.46}, "sites": [["Ca", "4i", 0.0827, 0, 0.4025], ["Ca", "4i", 0.3066, 0, 0.8382], ["Au", "4i", 0.4181, 0, 0.1855], ["As", "4i", 0.0695, 0, 0.9352], ["As", "4i", 0.3295, 0, 0.3717]]}}, "notes_on_the_results": {"notes": ["Through its 6 As, Ca1 shares faces with 2 Ca, edges with 9 Ca and 2 Au, and corners with 10 Ca (Ca–As–Ca 131 to 168°) and 3 Au. Through its 7 As, Ca2 shares faces with 4 Ca, edges with 7 Ca and 4 Au, and corners with 10 Ca and 4 Au. Through its 3 As, Au shares edges with 6 Ca, and corners with 7 Ca and 2 Au (Au–As–Au 117°).", "No moments survive from a start with parallel spins.", "It has no gap, as the valence and conduction bands overlap, by at least 0.61 eV.", "With spin–orbit coupling it has no gap, as the valence and conduction bands overlap by at least 0.54 eV. Without it there is none, as they overlap by at least 0.61 eV. The two overlaps come from different k-points, so a change in them needn't all be the coupling's."]}, "run_times": {"relaxation_and_ground_state": ["The learned potential PET-MAD, first guess at the structure, which DFT may not use (10 atoms): 13 s on 4 vCPUs (AMD EPYC).", "r²SCAN single point, 2 runs (10 atoms): 10 s (128 k-points, light settings) and 13 s (48 k-points, spin-polarised) on 4 vCPUs (AMD EPYC).", "r²SCAN single point, 2 runs (10 atoms): 7 s (128 k-points, spin-polarised, light settings) and 15 s (480 k-points) on 16 vCPUs (AMD EPYC).", "r²SCAN relaxation (10 atoms, 180 k-points, 7 steps): 16 s on 16 vCPUs (AMD EPYC).", "r²SCAN single point with band energies (10 atoms, 200 k-points, bands at 264 k-points): 23 s on 16 vCPUs (AMD EPYC).", "r²SCAN single point with band energies (10 atoms, 200 k-points, bands at 15 k-points): 31 s on 4 vCPUs (Intel Xeon).", "r²SCAN single point with density of states (10 atoms, 100 k-points, 800-point k-mesh for the density of states): 9 s on 16 vCPUs (AMD EPYC).", "r²SCAN+SOC single point with density of states (10 atoms, 100 k-points, 800-point k-mesh for the density of states): 49 s on 16 vCPUs (AMD EPYC).", "r²SCAN+SOC single point with band energies (10 atoms, 100 k-points, bands at 10 k-points): 13 s on 16 vCPUs (AMD EPYC).", "Together these used 40 vCPU-minutes."]}}